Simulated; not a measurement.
{"material": "amorphous SiO₂/largely crystalline HfO₂ with an oxide layer of 75% Eu and 25% Ga", "family": "dipole layers between amorphous silica and largely crystalline hafnia", "design": {"dopant": "Ga", "codopant": "Eu", "share": 75}, "added_cations_1e14_per_cm2": {"Eu": 5.44, "Ga": 1.81}, "method": "Learned potentials made this structure. NEP89 quenched the two films, and PET-MAD relaxed them, and then, with every mass set to 25 u, melted the middle of the stack at 5000 K, held it at 3200 K for 4.5 ps, cooled it to 1400 K in 9 ps and then to 100 K, and relaxed it. r²SCAN in VASP at 420 eV (PAW, Γ point, dipole correction) then relaxed it for up to 12 steps, towards 0.12 eV/Å. Atoms tagged 0 stayed where the potentials put them, and those tagged 2 moved as one body. A threshold shift is the vacuum step of a blank, which is the same stack with a layer of HfO₂, less this stack's. The learned potential is poor for open 4f shells, so it melted Y in place of Eu, and only the DFT relaxation tells the two apart. There Eu is trivalent, with its 4f electrons held in the core, so their levels are left out of the gap. Our DFT code has no PAW file of Eu, Gd or Yb with 4f in the core, so VASP calculated these cells. The undoped ones are our DFT code's.", "check_against_measurements": "This method missed its check: for six elements, differences between mean shifts were 0.32 V off, where 0.25 was allowed and predicting no change gives 0.44. That supports a large change's direction, and not its size. The other quantities are unchecked. No measured shift was compared for Eu. No measured shift was compared for Ga.", "limits": "There is no silicon channel, gate metal or fixed charge, and the layer was put at the interface by hand. The potentials have no explicit long-range electrostatics. PET-MAD's energies favour large dipoles more than r²SCAN's do, so it probably exaggerates differences between layers. The slab's free faces can set its gap. The melt's height is fixed by an assumed volume for each oxide, which the added thickness mostly repeats.", "note": "This is one small glass. Its step scatters from glass to glass by 0.6 to 1.2 V, depending on the layer, so only the mean of many is a prediction. A state's shares are of its weight inside VASP's PAW spheres, and another division would give other shares.", "zero_of_the_shifts": "The blank only adds HfO₂ to HfO₂, which should shift nothing, yet its vacuum step lies 0.26 ± 0.05 V from that of the stack with no layer, for an unknown cause. So the zero of these shifts is unsure by about that much, and those from the blank were mostly more negative than the measured ones.", "threshold_shift_of_all_cells_V": {"mean": -0.338, "standard_error": 0.074, "cells": 128, "mean_from_the_stack_with_no_layer": -0.073}, "r2SCAN": {"vacuum_step_hafnia_less_silica_eV": -2.274, "slab_gap_eV": 3.847, "highest_filled_state_shares": {"Si": 0.01, "O": 0.91, "Hf": 0.0, "Eu": 0.09, "Ga": 0.0}, "lowest_empty_state_shares": {"Si": 0.0, "O": 0.14, "Hf": 0.85, "Eu": 0.0, "Ga": 0.01}, "threshold_shift_V": -0.128, "largest_force_left_eV_per_angstrom": 0.358, "dopants": {"Eu": {"effective_coordination_number": 4.51, "oxygen_bond_angstrom": 2.267, "share_of_its_oxygens_on_Si": 0.43, "share_of_its_oxygens_on_Hf": 0.52}, "Ga": {"effective_coordination_number": 3.93, "oxygen_bond_angstrom": 1.861, "share_of_its_oxygens_on_Si": 0.25, "share_of_its_oxygens_on_Hf": 0.62}}, "Si_O_Si_bridges": 42, "oxygens_on_one_Si": 12, "O_O_bonds": 0}, "structure_from_the_learned_potentials": {"cell_angstrom": [10.5, 10.5, 29.0], "elements": "Si O O O O O Si Si Si O O Si O O O O Si O Si O O Si Si O O O Si O O Si O O Si Si O Si O Si O O Si Si Si O O O O O Si O O O O O O O O O Si O O O Si O Si O Si O O O Si O Hf Hf Hf O O O O O O O O O O O O Hf Hf Hf O O Hf Hf Hf O Hf Hf O Hf Hf O O O O O Hf O O O Hf Hf O Hf O O O Hf O Hf O O O O O O O O Hf O O O O O O Hf Hf Hf O Hf O O O O O O O O O O Eu Ga Ga O O O Eu Eu O Eu Eu O O Eu", "tags": "11100010111010010101100000010100011110001100100101010010101101101001010122221122211221111112112221212121112211112111221221111222221221212221112211111111111111111111", "positions_angstrom": [[9.62, 4.952, 11.117], [9.115, 5.104, 9.637], [4.718, 10.067, 10.044], [1.648, 9.165, 5.499], [3.771, 7.743, 5.121], [7.476, 1.032, 5.762], [9.379, 6.022, 15.284], [8.667, 5.42, 8.175], [6.712, 5.206, 11.561], [9.931, 10.007, 16.941], [8.298, 5.008, 12.036], [5.131, 8.196, 5.908], [6.51, 6.792, 11.135], [7.151, 5.95, 8.055], [3.136, 3.356, 7.064], [8.646, 9.752, 14.454], [9.757, 3.975, 6.153], [5.758, 4.812, 12.775], [4.71, 3.02, 7.036], [6.56, 4.156, 10.298], [1.91, 4.165, 9.374], [0.182, 9.459, 6.115], [2.316, 7.725, 5.817], [6.136, 0.165, 7.784], [9.752, 8.157, 5.778], [8.655, 4.036, 7.341], [6.038, 0.501, 6.225], [2.236, 10.048, 10.743], [9.465, 2.635, 5.348], [1.702, 3.714, 10.946], [4.958, 1.707, 6.098], [1.26, 6.576, 5.398], [10.224, 6.617, 5.963], [3.58, 9.127, 10.702], [0.602, 2.848, 17.635], [5.778, 2.726, 10.061], [9.878, 6.272, 13.754], [5.891, 5.716, 7.066], [1.317, 1.88, 8.366], [0.708, 3.971, 6.87], [6.186, 10.422, 9.412], [0.941, 3.859, 16.368], [0.189, 0.71, 8.525], [9.818, 6.382, 7.534], [8.598, 8.052, 11.912], [0.458, 9.828, 7.691], [9.933, 0.17, 5.399], [6.704, 1.351, 10.024], [9.016, 1.282, 6.116], [2.066, 2.146, 11.189], [6.062, 6.858, 5.892], [0.009, 0.579, 10.116], [9.345, 1.273, 7.736], [4.539, 5.926, 7.958], [3.462, 7.774, 9.743], [2.402, 7.455, 7.428], [0.069, 6.279, 11.378], [9.585, 5.311, 5.225], [1.233, 0.731, 11.201], [2.518, 4.678, 11.988], [4.741, 8.423, 7.479], [3.647, 8.428, 12.149], [9.851, 7.258, 12.467], [5.104, 2.772, 8.581], [7.061, 8.33, 11.384], [5.697, 9.625, 5.402], [1.774, 3.389, 7.935], [0.099, 3.708, 11.304], [5.662, 4.224, 6.467], [4.497, 4.39, 15.158], [3.788, 7.325, 8.234], [7.115, 9.172, 9.954], [4.416, 4.486, 23.439], [7.916, 9.739, 23.457], [6.165, 1.822, 22.342], [7.916, 0.707, 22.065], [1.0, 0.524, 18.956], [4.299, 1.272, 13.939], [6.167, 8.444, 23.826], [4.417, 3.233, 21.854], [7.919, 8.488, 21.872], [7.759, 9.996, 18.237], [7.792, 7.478, 17.973], [6.163, 5.634, 23.872], [6.162, 0.388, 23.878], [2.774, 2.014, 20.183], [6.184, 2.078, 20.232], [1.716, 6.084, 18.865], [4.252, 8.223, 19.505], [6.237, 0.768, 17.44], [6.152, 7.46, 20.034], [4.416, 0.706, 22.057], [8.37, 8.902, 16.383], [1.002, 3.146, 19.656], [4.415, 9.74, 23.454], [0.915, 0.707, 22.058], [0.915, 4.488, 23.444], [3.722, 5.829, 16.212], [4.418, 8.486, 21.87], [9.508, 0.778, 18.424], [7.914, 4.486, 23.443], [1.941, 5.104, 16.953], [2.665, 0.39, 23.875], [4.761, 2.553, 11.256], [6.466, 9.73, 16.048], [0.262, 4.936, 19.467], [2.667, 7.076, 22.351], [9.662, 3.194, 23.818], [1.181, 9.803, 14.785], [6.479, 1.884, 15.789], [4.506, 3.33, 19.758], [0.762, 9.11, 19.929], [9.668, 8.446, 23.828], [8.041, 8.494, 19.72], [9.663, 7.503, 20.275], [0.879, 7.91, 18.374], [7.916, 5.962, 22.059], [9.665, 1.825, 22.346], [3.434, 7.274, 17.839], [9.667, 7.077, 22.352], [2.667, 5.635, 23.872], [2.743, 10.466, 16.771], [5.471, 5.649, 17.217], [2.678, 7.075, 20.302], [2.787, 9.578, 19.933], [2.667, 3.195, 23.81], [0.911, 3.234, 21.86], [9.667, 0.39, 23.879], [2.666, 1.823, 22.341], [7.915, 3.234, 21.857], [4.564, 2.046, 18.113], [9.665, 5.635, 23.872], [0.917, 5.959, 22.058], [2.778, 7.045, 14.93], [0.916, 8.485, 21.87], [7.724, 3.304, 19.654], [0.916, 9.741, 23.453], [6.166, 7.077, 22.35], [6.164, 3.192, 23.811], [3.117, 0.573, 18.597], [2.833, 4.398, 19.352], [9.62, 2.316, 20.069], [4.417, 5.959, 22.054], [2.666, 8.447, 23.824], [9.445, 10.033, 20.016], [7.837, 1.956, 18.127], [9.834, 7.432, 15.997], [1.709, 3.055, 15.228], [7.835, 4.546, 18.086], [6.023, 4.652, 19.803], [2.393, 1.038, 14.863], [6.734, 5.994, 18.507], [10.283, 9.857, 13.642], [6.374, 9.243, 12.501], [0.516, 8.333, 12.749], [0.602, 0.706, 12.69], [2.356, 6.934, 12.747], [6.612, 4.148, 15.998], [7.813, 5.775, 15.333], [4.167, 3.399, 13.055], [6.258, 0.176, 14.076], [10.152, 4.695, 15.852], [4.893, 9.923, 18.575], [1.517, 8.522, 16.352]]}, "structure_after_r2SCAN": {"cell_angstrom": [10.5, 10.5, 29.0], "elements": "Si O O O O O Si Si Si O O Si O O O O Si O Si O O Si Si O O O Si O O Si O O Si Si O Si O Si O O Si Si Si O O O O O Si O O O O O O O O O Si O O O Si O Si O Si O O O Si O Hf Hf Hf O O O O O O O O O O O O Hf Hf Hf O O Hf Hf Hf O Hf Hf O Hf Hf O O O O O Hf O O O Hf Hf O Hf O O O Hf O Hf O O O O O O O O Hf O O O O O O Hf Hf Hf O Hf O O O O O O O O O O Eu Ga Ga O O O Eu Eu O Eu Eu O O Eu", "tags": "11100010111010010101100000010100011110001100100101010010101101101001010122221122211221111112112221212121112211112111221221111222221221212221112211111111111111111111", "positions_angstrom": [[9.714, 4.926, 11.067], [9.086, 5.088, 9.643], [4.665, 10.1, 9.982], [1.648, 9.165, 5.499], [3.771, 7.743, 5.121], [7.476, 1.032, 5.762], [9.562, 6.132, 15.165], [8.667, 5.42, 8.175], [6.865, 5.004, 11.677], [10.054, 10.049, 16.821], [8.468, 4.946, 12.086], [5.131, 8.196, 5.908], [6.457, 6.563, 11.294], [7.151, 5.95, 8.055], [3.136, 3.356, 7.064], [8.751, 9.672, 14.374], [9.757, 3.975, 6.153], [6.128, 4.433, 13.008], [4.71, 3.02, 7.036], [6.682, 3.997, 10.398], [1.954, 4.187, 9.348], [0.182, 9.459, 6.115], [2.316, 7.725, 5.817], [6.136, 0.165, 7.784], [9.752, 8.157, 5.778], [8.655, 4.036, 7.341], [6.038, 0.501, 6.225], [2.213, 10.076, 10.67], [9.465, 2.635, 5.348], [1.776, 3.718, 10.906], [4.958, 1.707, 6.098], [1.26, 6.576, 5.398], [10.224, 6.617, 5.963], [3.552, 9.16, 10.666], [0.744, 2.904, 17.524], [5.815, 2.635, 10.045], [10.136, 6.452, 13.658], [5.891, 5.716, 7.066], [1.317, 1.88, 8.366], [0.708, 3.971, 6.87], [6.161, 10.334, 9.388], [1.039, 3.928, 16.256], [0.189, 0.71, 8.525], [9.818, 6.382, 7.534], [8.566, 7.886, 11.741], [0.458, 9.828, 7.691], [9.933, 0.17, 5.399], [6.717, 1.244, 10.026], [9.016, 1.282, 6.116], [2.13, 2.152, 11.169], [6.062, 6.858, 5.892], [-0.006, 0.624, 10.125], [9.345, 1.273, 7.736], [4.539, 5.926, 7.958], [3.474, 7.77, 9.752], [2.402, 7.455, 7.428], [0.167, 6.252, 11.261], [9.585, 5.311, 5.225], [1.247, 0.763, 11.178], [2.586, 4.69, 11.936], [4.741, 8.423, 7.479], [3.657, 8.535, 12.143], [9.928, 7.3, 12.271], [5.104, 2.772, 8.581], [6.996, 8.139, 11.361], [5.697, 9.625, 5.402], [1.774, 3.389, 7.935], [0.175, 3.676, 11.249], [5.662, 4.224, 6.467], [4.505, 4.353, 15.115], [3.788, 7.325, 8.234], [6.967, 8.985, 9.924], [4.575, 4.483, 23.346], [8.075, 9.735, 23.365], [6.325, 1.818, 22.25], [8.075, 0.703, 21.972], [1.146, 0.538, 18.872], [4.338, 1.206, 13.911], [6.327, 8.441, 23.734], [4.576, 3.23, 21.762], [8.079, 8.485, 21.779], [7.907, 9.962, 18.159], [7.977, 7.465, 17.895], [6.323, 5.63, 23.779], [6.322, 0.384, 23.786], [2.931, 2.0, 20.099], [6.336, 2.098, 20.165], [1.866, 6.055, 18.83], [4.43, 8.207, 19.448], [6.386, 0.77, 17.357], [6.312, 7.504, 19.993], [4.575, 0.702, 21.964], [8.511, 8.889, 16.31], [1.155, 3.11, 19.547], [4.575, 9.737, 23.361], [1.075, 0.704, 21.965], [1.075, 4.484, 23.352], [3.87, 5.828, 16.191], [4.578, 8.482, 21.778], [9.64, 0.741, 18.352], [8.074, 4.483, 23.35], [2.001, 5.182, 16.868], [2.825, 0.387, 23.782], [4.771, 2.516, 11.222], [6.604, 9.712, 16.005], [0.433, 4.9, 19.438], [2.827, 7.073, 22.259], [9.822, 3.191, 23.725], [1.363, 9.591, 14.581], [6.616, 1.867, 15.715], [4.669, 3.305, 19.668], [0.924, 9.124, 19.864], [9.828, 8.443, 23.735], [8.2, 8.468, 19.644], [9.812, 7.481, 20.208], [1.045, 7.888, 18.366], [8.076, 5.958, 21.966], [9.824, 1.821, 22.254], [3.615, 7.219, 17.81], [9.827, 7.074, 22.26], [2.827, 5.632, 23.78], [2.843, 10.471, 16.717], [5.731, 5.735, 16.915], [2.854, 7.057, 20.235], [2.939, 9.562, 19.855], [2.826, 3.191, 23.717], [1.071, 3.231, 21.768], [9.826, 0.386, 23.786], [2.825, 1.82, 22.248], [8.075, 3.231, 21.765], [4.712, 2.005, 18.05], [9.825, 5.631, 23.78], [1.077, 5.956, 21.966], [2.987, 7.018, 14.894], [1.076, 8.482, 21.778], [7.898, 3.298, 19.528], [1.075, 9.738, 23.361], [6.326, 7.074, 22.258], [6.324, 3.189, 23.719], [3.278, 0.548, 18.535], [3.002, 4.371, 19.21], [9.78, 2.3, 19.976], [4.577, 5.956, 21.961], [2.825, 8.444, 23.732], [9.6, 10.002, 19.937], [7.971, 1.909, 18.081], [10.04, 7.464, 15.978], [1.797, 3.138, 15.089], [8.121, 4.511, 17.98], [6.149, 4.636, 19.55], [2.378, 1.009, 14.783], [6.968, 5.925, 18.251], [10.381, 9.816, 13.558], [6.364, 9.052, 12.496], [0.518, 8.466, 12.392], [0.661, 0.765, 12.694], [2.369, 6.972, 12.732], [6.718, 4.205, 15.503], [7.988, 5.999, 15.17], [4.13, 3.314, 13.069], [6.326, 0.107, 13.998], [10.245, 4.736, 15.684], [5.033, 9.899, 18.496], [1.717, 8.462, 16.319]]}, "run_times": ["melt and quench of 2 cells with the learned potential PET-MAD, 64 runs (164 atoms): 2,820 to 4,438 s each on 4 vCPUs (AMD EPYC, Intel Xeon).", "r²SCAN relaxation in VASP, 128 runs (164 atoms): 998 to 4,667 s each on 16 vCPUs (AMD EPYC, Intel Xeon).", "HSE06 single point in VASP, 4 runs (164 atoms): 1,735 to 1,908 s each on 16 vCPUs (AMD EPYC, Intel Xeon)."]}